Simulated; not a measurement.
{"compound": "Ru(C12H13)(C5Me5)", "formula": "C22H28Ru", "g_per_mol": 393.5, "ligands_with_charges_guessed_from_their_bond_lengths": {"C12H13": "CC1(C)C=CC=C2C=CC=C[C-]21, bound by 5 C", "C5Me5": "Cc1c(C)c(C)[c-](C)c1C, bound by 5 C"}, "crystal": "The start is a measured structure (at 100 K, Volbeda et al., 2013, doi:10.1021/om400485a; COD 4081548). As it's used here, it's in P2_1/c and is made of molecules, with 4 C22H28Ru in a primitive cell.", "method": "Plane-wave PAW DFT in VASP 6.6.1, at 520 eV, without spin–orbit coupling. rev-vdW-DF2 relaxed the crystal, with its cell and in its starting symmetry unless a mode at Γ proved clearly unstable, and the free molecule. r²SCAN-D4, r²SCAN+rVV10 and, in all but the dearest crystals, PBE0-D4 are single points on those structures. The compound is taken to stay this crystal and to evaporate whole: melting, other crystal forms, the loss of a ligand and decomposition weren't calculated, so a value doesn't show that it can be sublimed. Each molecule is in a cube that keeps it over 9 Å from its images, with a dipole correction. The crystal's k-mesh is 2×2×1 for its energies, in a primitive cell of 8.5×13.6×16.0 Å, and repeats over at least 10.5 Å for its relaxation. PBE0's exact exchange is cut off at 7 Å in both phases. No larger or smaller molecule was tried in the vapour. Its vibrations weren't calculated, so it has no vapour pressure, and the crystal's stability is untested.", "known_errors": ["In a check against measurements, rev-vdW-DF2 met our marks for enthalpies and temperatures, but missed our mark for changes between like compounds. They're mostly halides, carbonyls, cyclopentadienyls and β-diketonates, with no amide or alkoxide. Some vibrations, single points and gases' shapes were redone after its first scores.", "On 69 measured crystals the enthalpy's mean error was 13% in rev-vdW-DF2, 13% in r²SCAN-D4, 19% in r²SCAN+rVV10 and 11% in PBE0-D4, with biases of +8%, +3%, +17% and +3%. Part of that is the measurements', as two of one compound differ by 13% on average, in the 39 that have several. In rev-vdW-DF2 the change between 92 like pairs was off by 14 kJ/mol (81% of its mean size), with the right sign in 40 of the 53 changes of 10 kJ/mol or more.", "On 29, the kelvins at which a measured pressure is reached were off by 8%, 12%, 8% and 12%, in that order of methods, and the pressures by a mean 1.0, 1.6, 1.0 and 1.7 powers of ten. For the 16 metal-organics, hypothetical packings included, log10 of the calculated pressure over the measured one averaged +1.2, +1.9, +0.1 and +2.4, and 9 M(acac)3's entropies of sublimation were 12 to 20% too high, which r²SCAN+rVV10's high enthalpies offset.", "Hypothetical packings were off by 24% in 25 enthalpies and 15% in 6 temperatures, in rev-vdW-DF2. The worst temperature, ZrBr4's, was off by -44%.", "A second DFT program, our DFT code, repeated 44 early crystals' static energies on the same structures. It differed by a mean 1.5% in r²SCAN+rVV10, but was always lower in rev-vdW-DF2: by 4 to 7% for compounds with carbon, and by up to 18% for halides.", "In small crystals, 680 eV (six tested) or finer grids (five) moved the static energies by 0.6% at most. Another 3 Å on the least vacuum and the mesh's least repeat (eleven) moved them by up to 0.3%, or 2% in SbI3. A larger cell for the vibrations moved six crystals' entropies by up to 1.6%, and their lowest optical modes by up to 7%, but in 39 whose first cell had forces of over 0.04 eV/Å it moved the entropy by up to 6%, and in 17 of those a low mode by 10 to 58%. ", "For a random 30 early molecules of over 35 atoms, a longer search of the gas's shapes, from another seed, gained at most 0.6 kJ/mol (0.3% of the static energy). "], "spin": {"net_unpaired_electrons": "0", "about": "No other spin of the crystal's own molecule was calculated."}, "sublimation": [{"change": "Ru(C12H13)(C5Me5), crystal → Ru(C12H13)(C5Me5), gas", "static_energy_kJ_per_mol": {"rev-vdW-DF2": 115.1, "r²SCAN-D4": 101.9, "r²SCAN+rVV10": 120.2, "PBE0-D4": 97.8, "range": "22.4 kJ/mol, 21% of their mean size"}, "enthalpy_at_298_K_kJ_per_mol_guessed_as_2RT_less": {"rev-vdW-DF2": 110.1, "r²SCAN-D4": 96.9, "r²SCAN+rVV10": 115.2, "PBE0-D4": 92.8, "range": "22.4 kJ/mol, 22% of their mean size"}}], "parts_of_the_first_static_energy_kJ_per_mol": {"parting_the_rigid_molecules_in_rev-vdW-DF2": 119.3, "their_relaxing_in_the_gas_in_rev-vdW-DF2": -4.2, "the_D4_term_of_r²SCAN-D4": 76.2, "the_D4_term_of_PBE0-D4": 118.8}, "in_rev-vdW-DF2": {"mean_bonds_Å": {"measured": {"Ru–C": 2.2}, "relaxed_crystal": {"Ru–C": 2.207}, "gas": {"Ru–C": 2.205}}, "crystal": {"density_g_per_cm3": 1.459, "short_contacts_between_molecules_Å": {"C···H": 2.68, "H···H": 2.29, "C···C": 3.48}, "space_group": "P2_1/c", "hall_symbol": "-P 2ybc", "cell_Å_and_degrees": [13.592, 8.475, 15.96, 90.0, 102.967, 90.0], "fractional_sites": "Ru 0.2094 0.7698 0.5115; C 0.4823 0.7481 0.6651; C 0.4415 0.6016 0.6849; C 0.4200 0.8762 0.6417; C 0.3395 0.5860 0.6782; C 0.2375 0.0547 0.7263; C 0.2934 0.1588 0.5978; C 0.0165 0.7696 0.3421; C 0.1109 0.4418 0.4154; C 0.1952 0.0165 0.3478; C 0.3550 0.4811 0.4607; C 0.4050 0.8305 0.4210; C 0.2491 0.0159 0.6348; C 0.1507 0.9673 0.5740; C 0.1022 0.8252 0.5901; C 0.1637 0.6970 0.6293; C 0.3137 0.8676 0.6344; C 0.2720 0.7155 0.6508; C 0.1258 0.7405 0.3804; C 0.1696 0.5901 0.4121; C 0.2076 0.8504 0.3804; C 0.2776 0.6071 0.4319; C 0.3005 0.7681 0.4127; H 0.5637 0.7598 0.6702; H 0.4915 0.5011 0.7057; H 0.4528 0.9891 0.6297; H 0.3078 0.4729 0.6922; H 0.1921 0.1626 0.7267; H 0.3124 0.0741 0.7693; H 0.2008 0.9569 0.7530; H 0.3083 0.1312 0.5342; H 0.3643 0.1999 0.6403; H 0.2394 0.2578 0.5901; H 0.9973 0.7326 0.2738; H 0.9967 0.8951 0.3445; H 0.9674 0.7026 0.3757; H 0.0889 0.3863 0.3511; H 0.0410 0.4657 0.4373; H 0.1551 0.3548 0.4596; H 0.2622 0.0888 0.3747; H 0.1295 0.0740 0.3646; H 0.1835 0.0199 0.2771; H 0.3197 0.3639 0.4579; H 0.4099 0.4784 0.4192; H 0.3982 0.4995 0.5273; H 0.4337 0.7976 0.3638; H 0.4572 0.7819 0.4782; H 0.4072 0.9601 0.4263; H 0.1042 0.0598 0.5364; H 0.0212 0.8067 0.5655; H 0.1303 0.5829 0.6388"}, "gas": {"Ru(C12H13)(C5Me5)": {"search": "The learned potential OrbMol-v2 relaxed 24 shaken starts, with any groups turned, and no other isomer tried. DFT relaxed the shape that it has in the crystal's start, and the potential's lowest. They ended within 0.3 kJ/mol. One ring was then turned halfway to its next atom and it was relaxed again, which gained under 0.3 kJ/mol, if anything.", "ligand_atoms_at_bonding_distance": "Ru has 10 C", "dipole_D": 1.85, "structure_Å": "Ru -0.351 0.161 0.262; C 1.850 -1.575 -2.585; C 0.543 -1.803 -3.096; C 2.062 -1.517 -1.226; C -0.524 -1.910 -2.241; C 1.160 -3.523 1.413; C 2.588 -1.484 1.693; C -3.152 1.803 -0.332; C -0.925 1.678 -2.659; C -1.618 2.234 2.453; C 1.914 2.014 -1.320; C 1.509 2.439 1.845; C 1.238 -2.000 1.187; C 0.120 -1.235 1.880; C -1.225 -1.427 1.458; C -1.463 -1.719 0.083; C 0.996 -1.643 -0.286; C -0.345 -1.803 -0.823; C -1.667 1.841 -0.146; C -0.677 1.801 -1.190; C -0.976 2.026 1.117; C 0.621 1.963 -0.574; C 0.445 2.119 0.842; H 2.693 -1.480 -3.274; H 0.390 -1.889 -4.174; H 3.080 -1.391 -0.850; H -1.536 -2.068 -2.626; H 1.279 -3.761 2.484; H 1.956 -4.040 0.851; H 0.189 -3.917 1.079; H 2.702 -0.408 1.485; H 3.431 -2.025 1.235; H 2.655 -1.634 2.782; H -3.563 2.822 -0.455; H -3.654 1.348 0.534; H -3.431 1.222 -1.223; H -0.915 2.667 -3.152; H -1.901 1.213 -2.865; H -0.157 1.055 -3.144; H -0.987 1.845 3.266; H -2.593 1.728 2.515; H -1.789 3.308 2.650; H 1.943 1.263 -2.125; H 2.057 3.007 -1.784; H 2.772 1.826 -0.658; H 2.491 2.062 1.527; H 1.285 1.996 2.826; H 1.602 3.531 1.987; H 0.295 -0.890 2.906; H -2.073 -1.230 2.121; H -2.481 -1.806 -0.305"}}}, "run_times": ["r²SCAN single point on a molecule, to choose its spin, in VASP (51 atoms): 85 s on 16 vCPUs (AMD EPYC).", "rev-vdW-DF2 relaxation of a crystal and its cell in VASP (204 atoms): 1,527 s on 32 vCPUs (AMD EPYC).", "single points on a crystal, up to r²SCAN+rVV10, in VASP (204 atoms): 454 s on 32 vCPUs (AMD EPYC).", "single points on a crystal, up to PBE0, in VASP (204 atoms): 2,043 s on 32 vCPUs (AMD EPYC).", "rev-vdW-DF2 single point on a molecule in its crystal's shape, in VASP (51 atoms): 138 s on 16 vCPUs (AMD EPYC).", "a search of a molecule's shapes, with the learned potential OrbMol-v2 (51 atoms): 178 s on 8 vCPUs (AMD EPYC).", "rev-vdW-DF2 relaxation of a molecule in VASP, 3 runs (51 atoms): 1,298 to 1,600 s each on 16 vCPUs (AMD EPYC, Intel Xeon).", "single points on a molecule, up to r²SCAN+rVV10, in VASP (51 atoms): 489 s on 16 vCPUs (AMD EPYC).", "single points on a molecule, up to PBE0, in VASP (51 atoms): 344 s on 16 vCPUs (AMD EPYC)."]}